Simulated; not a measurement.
{"formula": "In4(P2S6)3", "space_group": "P2_1/c", "property": "relaxed structure and ground state", "method": {"name": "rev-vdW-DF2", "program": "VASP 6.6.1", "in_general": "The crystal is relaxed with density functional theory in VASP, a plane-wave PAW code, using rev-vdW-DF2, a nonlocal van der Waals functional, with spin. DFT starts from a learned potential's guess (PET-MAD or PET-OMat) where that lies near the starting structure, and from the starting structure too where the guess goes far. A few collinear magnetic orders are tried wherever a moment survives, and the relaxation keeps the starting symmetry unless such an order lowers it. All this is at 0 K, for perfectly ordered crystals, without zero-point energy, spin–orbit coupling or a Hubbard U. VASP gives the energies, forces and stresses, and our own optimiser moves the atoms and the cell, with the stress corrected for the finite cutoff."}, "notes": ["Its formula, as written here, counts as 2 formula units."], "structure": {"cell": {"a": 6.831, "b": 10.577, "c": 18.302, "beta": 107.45}, "sites": [["In", "4e", 0.0007, 0.1495, 0.3239], ["In", "4e", 0.0018, 0.1793, 0.0114], ["P", "4e", 0.1709, 0.0096, 0.8534], ["P", "4e", 0.1735, 0.5135, 0.686], ["P", "4e", 0.1726, 0.0031, 0.5162], ["S", "4e", 0.2504, 0.5064, 0.5838], ["S", "4e", 0.2495, 0.5125, 0.9181], ["S", "4e", 0.2508, 0.1748, 0.9168], ["S", "4e", 0.2547, 0.0213, 0.7565], ["S", "4e", 0.2555, 0.6586, 0.0825], ["S", "4e", 0.2617, 0.6533, 0.4128], ["S", "4e", 0.2615, 0.6739, 0.7473], ["S", "4e", 0.2631, 0.1498, 0.2443], ["S", "4e", 0.2643, 0.1553, 0.5862]], "relaxed_in": "rev-vdW-DF2", "starting_structure": "a measured one from the Crystallography Open Database", "before_relaxation": {"space_group": "P2_1/c", "cell": {"a": 6.842, "b": 10.528, "c": 18.266, "beta": 107.67}, "sites": [["In", "4e", 0.0017, 0.1505, 0.3237], ["In", "4e", 0.0024, 0.1801, 0.012], ["P", "4e", 0.1702, 0.008, 0.8538], ["P", "4e", 0.1697, 0.5129, 0.6851], ["P", "4e", 0.1706, 0.0023, 0.5161], ["S", "4e", 0.2454, 0.5045, 0.5837], ["S", "4e", 0.2462, 0.5104, 0.918], ["S", "4e", 0.2476, 0.1735, 0.9162], ["S", "4e", 0.2523, 0.0173, 0.7567], ["S", "4e", 0.2518, 0.6574, 0.0814], ["S", "4e", 0.259, 0.6532, 0.4138], ["S", "4e", 0.2588, 0.674, 0.7457], ["S", "4e", 0.261, 0.149, 0.2445], ["S", "4e", 0.2622, 0.155, 0.5847]]}}, "values": {"volume_Å3_per_atom": 22.53, "density_g_per_cm3": 3.22, "formation_energy_eV_per_atom": -0.392, "band_gap_eV": 1.4, "least_direct_gap_eV": 1.47, "magnetic_order": "none"}, "measured": ["Measured at an unlisted temperature: a = 6.842 Å, b = 10.528 Å, c = 18.266 Å and β = 107.67° (Diehl and Carpentier, Acta Crystallographica B 34, 1097, 1978; COD 2106499). The relaxed volume is 0.6% larger. In the measured cell, the relaxed fractional coordinates put every atom within 0.05 Å of its measured place."], "notes_on_the_results": {"notes": ["Relaxed In₄(P₂S₆)₃ (its formula unit is taken as In₂P₃S₉): space group P2_1/c, 56 atoms in the primitive cell, 22.53 Å³ per atom, 3.22 g/cm³", "Neighbours: In1 and In2 have 6 S at 2.58 to 2.79 Å [InS₆ octahedron, angles 80 to 106°]. P1, P2 and P3 have 3 S at 2.02 to 2.09 Å and 1 P at 2.24 to 2.25 Å. S1, S3 and S5 have 1 P at 2.08 to 2.09 Å and 2 In at 2.67 to 2.79 Å. S2, S4, S6, S7, S8 and S9 have 1 P at 2.02 to 2.04 Å and 1 In at 2.58 to 2.65 Å (P–S–In 98 to 106°). The shortest In–In distance is 3.82 Å.", "The strongest bonds, judged by their lengths, form layers, and the shortest contact between those is S–S at 3.67 Å.", "Formation energy: −0.392 eV per atom, from tetragonal In (space group I4/mmm), black P (space group Cmce; measured enthalpies usually start from red P or else from white P, which lies higher) and orthorhombic S₈ (space group Fddd).", "Magnetism: no moments survive from a start with parallel spins.", "Band gap (rev-vdW-DF2): 1.40 eV, indirect, from the zone-boundary point k = (0.5, 0, 0) to Γ. The least direct gap is 1.47 eV, at Γ. Here k is in the reciprocal axes of the conventional cell."]}, "run_times": {"this_calculation": ["The learned potential PET-MAD, first guess at the structure, which DFT may not use (56 atoms): 12 s on 4 vCPUs (Intel Xeon).", "VASP, rev-vdW-DF2 single point (56 atoms, 4 k-points, spin-polarised, light settings): 6.9 min on 32 vCPUs (AMD EPYC).", "The learned potential PET-OMat, finite-difference Hessian to precondition DFT's relaxation, 2 runs (56 atoms): 24 to 28 s each on 4 vCPUs (AMD EPYC).", "VASP, rev-vdW-DF2 relaxation, 2 runs (56 atoms): 15 min (4 k-points, 6 steps) and 19 min (24 k-points, 3 steps) on 32 vCPUs (AMD EPYC).", "VASP, rev-vdW-DF2 single point with band energies (56 atoms, 12 k-points, bands at 49 k-points): 31 min on 32 vCPUs (AMD EPYC).", "Together these used 39 vCPU-hours."]}}